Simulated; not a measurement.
{"formula": "Ca2SnN", "space_group": "P2_1/m", "property": "band gap", "method": {"name": "HSE06, without phonons or spin–orbit coupling", "program": "dft", "known_error": "In our tests HSE06 left no gap in two magnets that are measured to have one of about 1 eV or more."}, "notes": ["The calculation keeps the crystal's symmetry, so it could miss a gap that needs orbitals or charges to order, or atoms to pair.", "The remaining notes are on the crystal's structure and ground state.", "r²SCAN can give a metal moments that are too large, or that the real one lacks, and can choose the wrong order."], "caution": "The crystal's structure or ground state is in some doubt; see the notes after the results.", "structure": {"cell": {"a": 6.179, "b": 3.59, "c": 8.534, "beta": 104.68}, "sites": [["Ca", "2e", 0.0266, 0.25, 0.3448], ["Ca", "2e", 0.4643, 0.25, 0.6456], ["Sn", "2e", 0.3044, 0.25, 0.0083], ["N", "2e", 0.755, 0.25, 0.5061]], "relaxed_in": "r²SCAN", "starting_structure": "a calculated one from the Alexandria database"}, "values": {"band_gap_eV": 0.0, "sizes_of_the_largest_moments_within_atomic_spheres_μB": {"Sn": 0.19}}, "ground_state": {"method": "r²SCAN", "program": "dft", "energy_above_hull_meV_per_atom": 65, "band_gap_eV": 0.0, "band_gap_with_spin_orbit_eV": 0.0, "magnetic_order": "ferromagnetic", "kind_of_order_is_decided_in_this_method": false}, "notes_on_the_results": {"notes": ["Neither spin has a gap at the Fermi level in HSE06.", "The remaining notes are on the crystal's structure and ground state.", "Another structure of this formula, one from Alexandria in space group Cmcm, lies 51 meV per atom below the crystal.", "The magnetic order is undecided, since a rougher run with opposed spins, which are slight within the atomic spheres, ended near or below parallel spins and wasn't followed up."]}, "run_times": {"this_property": ["HSE06 single point with band energies (8 atoms, 80 k-points, bands at 12 k-points, spin-polarised): 45 s on 16 vCPUs (AMD EPYC)."]}}